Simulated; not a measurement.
{"formula": "Mg6RuO8", "space_group": "Fm-3m", "property": "band gap and magnetic moments under pressure", "method": {"name": "r²SCAN, from cells of slightly less and more volume with the shape and atoms relaxed, at 0 K", "program": "dft", "known_error": "In our tests of r²SCAN on nine mostly stiff crystals without moments, the gap's dE/d ln V was on average 1.0 eV from the measured one and its dE/dP 7 meV per GPa, though a soft crystal's error per GPa can be many times that, and those tests say nothing of a magnet's slopes."}, "notes": ["The remaining notes are on the crystal's structure and ground state.", "r²SCAN can choose the wrong magnetic order, or give one to a crystal that really has none."], "caution": "Some of these results are doubtful; see the notes after them.", "structure": {"cell": {"a": 8.447}, "sites": [["Mg", "24d", 0, 0.25, 0.25], ["Ru", "4a", 0, 0, 0], ["O", "8c", 0.25, 0.25, 0.25], ["O", "24e", 0.2369, 0, 0]], "relaxed_in": "r²SCAN", "starting_structure": "a calculated one, made by putting other elements into a structure from the Materials Project or the Crystallography Open Database and relaxing it with the learned potential PET-OMat"}, "values": {"gap_slope_with_pressure_meV_per_GPa": -6.0, "gap_slope_with_log_volume_eV": 0.87, "least_direct_gap_slope_with_log_volume_eV": 0.81, "log_moment_slope_with_log_volume": 0.08, "hydrostatic_bulk_modulus_GPa": 146}, "ground_state": {"method": "r²SCAN", "program": "dft", "energy_above_hull_meV_per_atom": 38, "band_gap_eV": 0.41, "magnetic_order": "antiferromagnetic"}, "notes_on_the_results": {"notes": ["With 2% less and more volume (steps of 0.02 in ln V), and the shape and atoms relaxed, in the same magnetic order, the pressure changes by +3.03 and −2.79 GPa, which is a bulk modulus of 146 GPa.", "The r²SCAN gap changes by −18 meV when squeezed and by +17 meV when stretched, so dE/d ln V is 0.87 eV and dE/dP is −6.0 meV per GPa.", "The least direct gap changes by −17 meV when squeezed and by +16 meV when stretched, so its dE/d ln V is 0.81 eV and its dE/dP is −5.6 meV per GPa.", "The integral of the spin density's size, which is 0.14 μB per atom, changes by −0.15% when squeezed and by +0.15% when stretched, so d ln m/d ln V is 0.08.", "A slope of under 1 eV in the volume is within the method's error, so even its sign is unsure.", "The remaining notes are on the crystal's structure and ground state.", "In its magnetic order, a distortion strains the crystal by up to 0.7% and shifts atoms by up to 0.03 Å, which is averaged out in the structure that is given.", "Without a U, the gap in r²SCAN of a compound with moments on an open d shell can be several times too narrow.", "The ground state leaves out spin–orbit coupling, which is strong on Ru, and can change or remove the moments, and with them the order and any gap."]}, "run_times": {"this_property": ["r²SCAN relaxation in a fixed cell, 5 runs (30 atoms, 150 k-points, spin-polarised): from 15 s (2 steps) to 22 s (4 steps) on 16 vCPUs (AMD EPYC), summing to 90 s.", "r²SCAN single point with band energies, 3 runs (30 atoms, 150 k-points, bands at 17 k-points, spin-polarised): 10 to 13 s each on 16 vCPUs (AMD EPYC), summing to 36 s.", "Together these used 34 vCPU-minutes."]}}